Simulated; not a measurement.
{"formula": "ZnAu2F8", "space_group": "P2_1/c", "property": "shifts of the vibrations at Γ with pressure", "method": {"name": "harmonic modes at Γ, from force constants by perturbation theory in r²SCAN, in cells with 2% less and more volume, with the shape and atoms relaxed", "program": "The DFT code, with our own scripts for the modes and their slopes", "known_error": "In our tests on 14 insulators without moments, half of 62 measured slopes, all under 10 cm⁻¹ per GPa, were met within 0.4, and nine in ten within 1.1."}, "notes": ["A Grüneisen parameter is −d ln ν/d ln V, and a slope is that times the frequency over the bulk modulus, both at zero pressure and 0 K.", "Under 50 cm⁻¹ neither a Grüneisen parameter nor a slope counts as a value, since a small error in the forces can change them much.", "In our tests, two codes' Grüneisen parameters differed by up to 0.15 for lines above 170 cm⁻¹, and mostly by up to 0.4 for those from 90 to 150, and none under 90 was compared. For a line near 90 cm⁻¹ that pressure softens fast, they were −5.9 and −4.4.", "Polar modes are taken at their transverse frequencies.", "The cell's angles change too, so the axes' changes needn't add up to the volume's.", "The values leave out spin–orbit coupling.", "The remaining notes are on the crystal's structure and ground state.", "In our tests on compounds of Rh, Ir, Pd, Pt or Au with oxygen or a halogen, the gap in r²SCAN was typically 30 to 50% narrower than HSE06's, which may itself be too wide."], "caution": "The crystal's structure or ground state is in some doubt; see the notes after the results.", "structure": {"cell": {"a": 5.517, "b": 5.509, "c": 10.777, "beta": 109.73}, "sites": [["Zn", "2a", 0, 0, 0], ["Au", "4e", 0.3673, 0.2057, 0.3367], ["F", "4e", 0.0674, 0.1004, 0.1914], ["F", "4e", 0.1657, 0.2052, 0.4561], ["F", "4e", 0.329, 0.6902, 0.5199], ["F", "4e", 0.4357, 0.7006, 0.2783]], "relaxed_in": "r²SCAN", "starting_structure": "a measured one from the Crystallography Open Database"}, "values": {"highest_mode_slope_cm-1_per_GPa": 3.5, "highest_mode_gruneisen_parameter": 0.13, "least_gruneisen_parameter_of_modes_from_50_cm-1": -0.2, "modes": [{"frequency_cm-1": 34, "symmetry": "Ag", "allowed_in": "Raman", "gruneisen_parameter": null, "slope_cm-1_per_GPa": null, "kinetic_energy_and_motion": "Au 69%, F 31%"}, {"frequency_cm-1": 53, "symmetry": "Au", "allowed_in": "infrared", "gruneisen_parameter": 1.3, "slope_cm-1_per_GPa": 2.9, "kinetic_energy_and_motion": "Au 62%, F 25%"}, {"frequency_cm-1": 53, "symmetry": "Bu", "allowed_in": "infrared", "gruneisen_parameter": 0.3, "slope_cm-1_per_GPa": 0.6, "kinetic_energy_and_motion": "Au 39%, F 38%, Zn 23%"}, {"frequency_cm-1": 62, "symmetry": "Ag", "allowed_in": "Raman", "gruneisen_parameter": 1.5, "slope_cm-1_per_GPa": 3.7, "kinetic_energy_and_motion": "Au 64%, F 36%"}, {"frequency_cm-1": 66, "symmetry": "Bg", "allowed_in": "Raman", "gruneisen_parameter": 0.3, "slope_cm-1_per_GPa": 0.9, "kinetic_energy_and_motion": "Au 66%, F 34%"}, {"frequency_cm-1": 70, "symmetry": "Bg", "allowed_in": "Raman", "gruneisen_parameter": 1.6, "slope_cm-1_per_GPa": 4.7, "kinetic_energy_and_motion": "Au 72%, F 28%"}, {"frequency_cm-1": 70, "symmetry": "Au", "allowed_in": "infrared", "gruneisen_parameter": 1.1, "slope_cm-1_per_GPa": 3.2, "kinetic_energy_and_motion": "F 52%, Au 44%"}, {"frequency_cm-1": 71, "symmetry": "Ag", "allowed_in": "Raman", "gruneisen_parameter": 1.5, "slope_cm-1_per_GPa": 4.2, "kinetic_energy_and_motion": "Au 66%, F 34%"}, {"frequency_cm-1": 74, "symmetry": "Bu", "allowed_in": "infrared", "gruneisen_parameter": -0.2, "slope_cm-1_per_GPa": -0.5, "kinetic_energy_and_motion": "F 72%, Zn 25%"}, {"frequency_cm-1": 77, "symmetry": "Au", "allowed_in": "infrared", "gruneisen_parameter": 0.2, "slope_cm-1_per_GPa": 0.8, "kinetic_energy_and_motion": "F 56%, Zn 26%, Au 18%"}, {"frequency_cm-1": 94, "symmetry": "Bg", "allowed_in": "Raman", "gruneisen_parameter": 1.2, "slope_cm-1_per_GPa": 4.5, "kinetic_energy_and_motion": "Au 75%, F 25%"}, {"frequency_cm-1": 98, "symmetry": "Bg", "allowed_in": "Raman", "gruneisen_parameter": 1.2, "slope_cm-1_per_GPa": 4.9, "kinetic_energy_and_motion": "F 88%"}, {"frequency_cm-1": 103, "symmetry": "Bu", "allowed_in": "infrared", "gruneisen_parameter": 2.0, "slope_cm-1_per_GPa": 8.3, "kinetic_energy_and_motion": "F 44%, Au 44%"}, {"frequency_cm-1": 110, "symmetry": "Au", "allowed_in": "infrared", "gruneisen_parameter": 0.2, "slope_cm-1_per_GPa": 1.0, "kinetic_energy_and_motion": "F 84%"}, {"frequency_cm-1": 125, "symmetry": "Au", "allowed_in": "infrared", "gruneisen_parameter": 1.6, "slope_cm-1_per_GPa": 8.2, "kinetic_energy_and_motion": "F 62%, Zn 26%"}, {"frequency_cm-1": 126, "symmetry": "Ag", "allowed_in": "Raman", "gruneisen_parameter": 1.1, "slope_cm-1_per_GPa": 5.5, "kinetic_energy_and_motion": "F 88%"}, {"frequency_cm-1": 131, "symmetry": "Ag", "allowed_in": "Raman", "gruneisen_parameter": 0.9, "slope_cm-1_per_GPa": 4.9, "kinetic_energy_and_motion": "F 92%"}, {"frequency_cm-1": 144, "symmetry": "Bg", "allowed_in": "Raman", "gruneisen_parameter": 1.1, "slope_cm-1_per_GPa": 6.7, "kinetic_energy_and_motion": "F 89%"}, {"frequency_cm-1": 152, "symmetry": "Bu", "allowed_in": "infrared", "gruneisen_parameter": 1.2, "slope_cm-1_per_GPa": 7.6, "kinetic_energy_and_motion": "F 63%, Zn 34%"}, {"frequency_cm-1": 159, "symmetry": "Au", "allowed_in": "infrared", "gruneisen_parameter": 0.0, "slope_cm-1_per_GPa": 0.2, "kinetic_energy_and_motion": "Zn 59%, F 36%"}, {"frequency_cm-1": 170, "symmetry": "Ag", "allowed_in": "Raman", "gruneisen_parameter": 1.05, "slope_cm-1_per_GPa": 7.3, "kinetic_energy_and_motion": "F 80%, Au 20%"}, {"frequency_cm-1": 171, "symmetry": "Au", "allowed_in": "infrared", "gruneisen_parameter": 0.04, "slope_cm-1_per_GPa": 0.3, "kinetic_energy_and_motion": "Zn 54%, F 37%"}, {"frequency_cm-1": 177, "symmetry": "Bu", "allowed_in": "infrared", "gruneisen_parameter": 0.24, "slope_cm-1_per_GPa": 1.8, "kinetic_energy_and_motion": "Zn 57%, F 34%"}, {"frequency_cm-1": 183, "symmetry": "Bu", "allowed_in": "infrared", "gruneisen_parameter": 0.39, "slope_cm-1_per_GPa": 2.9, "kinetic_energy_and_motion": "Zn 48%, F 48%"}, {"frequency_cm-1": 195, "symmetry": "Bu", "allowed_in": "infrared", "gruneisen_parameter": 0.91, "slope_cm-1_per_GPa": 7.3, "kinetic_energy_and_motion": "F 87%"}, {"frequency_cm-1": 197, "symmetry": "Au", "allowed_in": "infrared", "gruneisen_parameter": 0.58, "slope_cm-1_per_GPa": 4.7, "kinetic_energy_and_motion": "F 54%, Zn 23%, Au 22%"}, {"frequency_cm-1": 200, "symmetry": "Bg", "allowed_in": "Raman", "gruneisen_parameter": 1.91, "slope_cm-1_per_GPa": 15.5, "kinetic_energy_and_motion": "F 96%"}, {"frequency_cm-1": 215, "symmetry": "Bg", "allowed_in": "Raman", "gruneisen_parameter": 0.6, "slope_cm-1_per_GPa": 5.3, "kinetic_energy_and_motion": "F 94%"}, {"frequency_cm-1": 217, "symmetry": "Au", "allowed_in": "infrared", "gruneisen_parameter": 0.32, "slope_cm-1_per_GPa": 2.8, "kinetic_energy_and_motion": "F 84%"}, {"frequency_cm-1": 218, "symmetry": "Ag", "allowed_in": "Raman", "gruneisen_parameter": 0.36, "slope_cm-1_per_GPa": 3.2, "kinetic_energy_and_motion": "F 95%"}, {"frequency_cm-1": 222, "symmetry": "Bu", "allowed_in": "infrared", "gruneisen_parameter": 0.63, "slope_cm-1_per_GPa": 5.7, "kinetic_energy_and_motion": "F 76%"}, {"frequency_cm-1": 232, "symmetry": "Ag", "allowed_in": "Raman", "gruneisen_parameter": 0.15, "slope_cm-1_per_GPa": 1.4, "kinetic_energy_and_motion": "F 89%"}, {"frequency_cm-1": 245, "symmetry": "Ag", "allowed_in": "Raman", "gruneisen_parameter": 0.42, "slope_cm-1_per_GPa": 4.2, "kinetic_energy_and_motion": "F 100%"}, {"frequency_cm-1": 248, "symmetry": "Au", "allowed_in": "infrared", "gruneisen_parameter": 0.16, "slope_cm-1_per_GPa": 1.6, "kinetic_energy_and_motion": "F 89%"}, {"frequency_cm-1": 251, "symmetry": "Bu", "allowed_in": "infrared", "gruneisen_parameter": 0.56, "slope_cm-1_per_GPa": 5.8, "kinetic_energy_and_motion": "F 80%"}, {"frequency_cm-1": 253, "symmetry": "Bg", "allowed_in": "Raman", "gruneisen_parameter": 0.42, "slope_cm-1_per_GPa": 4.4, "kinetic_energy_and_motion": "F 87%"}, {"frequency_cm-1": 263, "symmetry": "Bg", "allowed_in": "Raman", "gruneisen_parameter": 0.4, "slope_cm-1_per_GPa": 4.3, "kinetic_energy_and_motion": "F 98%"}, {"frequency_cm-1": 283, "symmetry": "Bg", "allowed_in": "Raman", "gruneisen_parameter": 0.39, "slope_cm-1_per_GPa": 4.5, "kinetic_energy_and_motion": "F 96%"}, {"frequency_cm-1": 285, "symmetry": "Bu", "allowed_in": "infrared", "gruneisen_parameter": 0.5, "slope_cm-1_per_GPa": 5.8, "kinetic_energy_and_motion": "F 89%"}, {"frequency_cm-1": 287, "symmetry": "Au", "allowed_in": "infrared", "gruneisen_parameter": 0.64, "slope_cm-1_per_GPa": 7.5, "kinetic_energy_and_motion": "F 66%, Zn 28%; stretches Zn–F"}, {"frequency_cm-1": 290, "symmetry": "Ag", "allowed_in": "Raman", "gruneisen_parameter": 0.59, "slope_cm-1_per_GPa": 7.0, "kinetic_energy_and_motion": "F 95%"}, {"frequency_cm-1": 308, "symmetry": "Au", "allowed_in": "infrared", "gruneisen_parameter": 0.56, "slope_cm-1_per_GPa": 7.0, "kinetic_energy_and_motion": "F 89%"}, {"frequency_cm-1": 309, "symmetry": "Bu", "allowed_in": "infrared", "gruneisen_parameter": 0.53, "slope_cm-1_per_GPa": 6.7, "kinetic_energy_and_motion": "F 78%, Zn 19%; stretches Zn–F"}, {"frequency_cm-1": 320, "symmetry": "Bg", "allowed_in": "Raman", "gruneisen_parameter": 0.9, "slope_cm-1_per_GPa": 11.8, "kinetic_energy_and_motion": "F 95%"}, {"frequency_cm-1": 323, "symmetry": "Ag", "allowed_in": "Raman", "gruneisen_parameter": 0.73, "slope_cm-1_per_GPa": 9.6, "kinetic_energy_and_motion": "F 94%"}, {"frequency_cm-1": 347, "symmetry": "Bu", "allowed_in": "infrared", "gruneisen_parameter": 0.85, "slope_cm-1_per_GPa": 12.0, "kinetic_energy_and_motion": "F 74%, Zn 23%; stretches Zn–F"}, {"frequency_cm-1": 350, "symmetry": "Au", "allowed_in": "infrared", "gruneisen_parameter": 0.83, "slope_cm-1_per_GPa": 11.8, "kinetic_energy_and_motion": "F 72%, Zn 24%; stretches Zn–F"}, {"frequency_cm-1": 522, "symmetry": "Bg", "allowed_in": "Raman", "gruneisen_parameter": 0.17, "slope_cm-1_per_GPa": 3.5, "kinetic_energy_and_motion": "F 96%; stretches Au–F"}, {"frequency_cm-1": 522, "symmetry": "Ag", "allowed_in": "Raman", "gruneisen_parameter": 0.2, "slope_cm-1_per_GPa": 4.3, "kinetic_energy_and_motion": "F 96%; stretches Au–F"}, {"frequency_cm-1": 531, "symmetry": "Au", "allowed_in": "infrared", "gruneisen_parameter": 0.11, "slope_cm-1_per_GPa": 2.4, "kinetic_energy_and_motion": "F 97%; stretches Au–F"}, {"frequency_cm-1": 535, "symmetry": "Bu", "allowed_in": "infrared", "gruneisen_parameter": 0.11, "slope_cm-1_per_GPa": 2.4, "kinetic_energy_and_motion": "F 95%; stretches Au–F"}, {"frequency_cm-1": 547, "symmetry": "Ag", "allowed_in": "Raman", "gruneisen_parameter": 0.22, "slope_cm-1_per_GPa": 4.9, "kinetic_energy_and_motion": "F 83%, Au 17%; stretches Au–F"}, {"frequency_cm-1": 547, "symmetry": "Bg", "allowed_in": "Raman", "gruneisen_parameter": 0.18, "slope_cm-1_per_GPa": 4.0, "kinetic_energy_and_motion": "F 95%; stretches Au–F"}, {"frequency_cm-1": 556, "symmetry": "Bu", "allowed_in": "infrared", "gruneisen_parameter": 0.2, "slope_cm-1_per_GPa": 4.5, "kinetic_energy_and_motion": "F 84%, Au 16%; stretches Au–F"}, {"frequency_cm-1": 569, "symmetry": "Au", "allowed_in": "infrared", "gruneisen_parameter": 0.11, "slope_cm-1_per_GPa": 2.6, "kinetic_energy_and_motion": "F 96%; stretches Au–F"}, {"frequency_cm-1": 576, "symmetry": "Bu", "allowed_in": "infrared", "gruneisen_parameter": 0.17, "slope_cm-1_per_GPa": 3.9, "kinetic_energy_and_motion": "F 96%; stretches Au–F"}, {"frequency_cm-1": 593, "symmetry": "Ag", "allowed_in": "Raman", "gruneisen_parameter": 0.13, "slope_cm-1_per_GPa": 3.1, "kinetic_energy_and_motion": "F 100%; stretches Au–F"}, {"frequency_cm-1": 598, "symmetry": "Au", "allowed_in": "infrared", "gruneisen_parameter": 0.19, "slope_cm-1_per_GPa": 4.6, "kinetic_energy_and_motion": "F 89%; stretches Au–F"}, {"frequency_cm-1": 607, "symmetry": "Bg", "allowed_in": "Raman", "gruneisen_parameter": 0.09, "slope_cm-1_per_GPa": 2.2, "kinetic_energy_and_motion": "F 92%; stretches Au–F"}, {"frequency_cm-1": 608, "symmetry": "Ag", "allowed_in": "Raman", "gruneisen_parameter": 0.04, "slope_cm-1_per_GPa": 1.0, "kinetic_energy_and_motion": "F 87%; stretches Au–F"}, {"frequency_cm-1": 614, "symmetry": "Au", "allowed_in": "infrared", "gruneisen_parameter": 0.1, "slope_cm-1_per_GPa": 2.5, "kinetic_energy_and_motion": "F 86%; stretches Au–F"}, {"frequency_cm-1": 616, "symmetry": "Bu", "allowed_in": "infrared", "gruneisen_parameter": 0.08, "slope_cm-1_per_GPa": 2.1, "kinetic_energy_and_motion": "F 92%; stretches Au–F"}, {"frequency_cm-1": 647, "symmetry": "Bg", "allowed_in": "Raman", "gruneisen_parameter": 0.13, "slope_cm-1_per_GPa": 3.5, "kinetic_energy_and_motion": "F 87%; stretches Au–F"}], "bulk_modulus_GPa": 24, "percent_change_of_axes_for_1_percent_of_volume": {"a": 0.15, "b": 0.54, "c": 0.3}}, "ground_state": {"method": "r²SCAN", "program": "dft", "energy_above_hull_meV_per_atom": 0, "magnetic_order": "none"}, "notes_on_the_results": {"notes": ["A separate calculation of its harmonic spectrum, by frozen waves, found no imaginary mode at its own wavevectors.", "The remaining notes are on the crystal's structure and ground state.", "Learned potentials relaxed some other structures of this formula and put them higher, and DFT didn't calculate them, so one may still be lower."]}, "run_times": {"this_property": ["r²SCAN relaxation in a fixed cell, 9 runs (22 atoms, 140 k-points): from 19 s (2 steps) to 36 s (6 steps) on 16 vCPUs (AMD EPYC), summing to 4.0 min.", "r²SCAN DFPT Γ-point phonons with their ground state, 3 runs (22 atoms, 48 k-points): 51 to 59 s each on 16 vCPUs (AMD EPYC), summing to 2.7 min.", "Together these used 1.8 vCPU-hours."]}}